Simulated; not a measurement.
{"fragment": "CH3CCC(CH3)O", "formula": "C5H6O", "face": "CsCl-type RuSi(110)", "about": "Part of a network of reactions for the thermal atomic layer deposition of RuSi on itself. The slab was cut from the crystal at rev-vdW-DF2's lattice (a = 2.931 Å), and is 6.3 Å thick, with its lowest 50% of atoms held and Ru and Si outermost. In rev-vdW-DF2 it had the lowest surface energy of 8 endings of 5 low-index faces that aren't polar, each in its smallest cell, at chemical potentials midway between those of the film's equilibria with its two neighbouring solids. In rev-vdW-DF2's tests of this slab with Cl, CO and an adatom, a finer k-mesh than the energies' moved an energy of adsorption by up to 0.03 eV (1.5%), a wider cell (where the site was the same) by 0.02 eV (1.1%), and more held layers by 0.04 eV (2.2%), where the percentages are of those energies' mean size. The film is taken to be this form of the crystal, though it may grow in another, or be amorphous.", "method": "Plane-wave PAW DFT. rev-vdW-DF2 made the structures and vibrations, from starts that learned potentials proposed, and r²SCAN+rVV10, optB88-vdW and RPBE are single points on those structures. optB88-vdW is close kin to rev-vdW-DF2, so their agreement shows little, and RPBE has no dispersion, so it binds large fragments too weakly. A star marks what is adsorbed. Each fragment is alone in its cell on a clean face, where a film that grows is crowded and rough. Energies are electronic, with no zero-point energy unless they say so. The slab is Ru32Si32, with its lowest 32 atoms held, in a cell of 0.97 nm² by 25 Å, with a dipole correction. Its k-mesh is 2×2 shifted for structures and 3×3 for energies, which are extrapolated from a Gaussian smearing of 0.2 eV. Each energy had a search for lower electronic states. rev-vdW-DF2's also tested for a magnet, and the other methods have spin only where it found one. Free molecules and solids were relaxed in rev-vdW-DF2 too, in cells and meshes of their own, and each method has one cutoff for them and the slab. Atoms count as bonded within 1.22 times the sum of their covalent radii plus 0.1 Å, and hollows of different stacking aren't told apart. Wavenumbers are with the slab held still, so by the reduced mass the stretch of a bond to one of its atoms is too low, by up to about half where that atom is much the lighter.", "search": "The learned potential PET-MAD relaxed 112 starts, which were made by docking it at random sites. It then tried 96 changes to the lowest. Another learned potential relaxed 144 more starts. DFT relaxed 5 of the proposed structures.", "known_errors": ["Against 9 binding energies of H, O and small molecules on Ru, Rh and Ir, derived from measurements, the mean absolute error was 0.33 eV (29% of the mean size) in rev-vdW-DF2, 0.49 (43%) in r²SCAN+rVV10, 0.33 (29%) in optB88-vdW and 0.29 (25%) in RPBE. In rev-vdW-DF2, all of them were too strong. RPBE's error is mostly that of NH₃ and two alkanes, which it binds too weakly or not at all. In rev-vdW-DF2, 7 differences between them of over 0.2 eV (0.61 on average) were 25% off, and 100% had the right sign. So rev-vdW-DF2 missed our pass mark (0.2 eV and 25%, with differences under 50% off and 85% right in sign). Trends between faces are barely tested. No measured case had a halogen, a precursor or a large ligand, or was on Mo or a compound.", "A random 75 early fragments were searched again, about three times as hard and from another seed. In rev-vdW-DF2 that found a state over 0.1 eV lower (3% of a mean formation energy) in 6 of them, by at most 0.8 eV. The larger ones among them had had about 50 to 65 starts on PET-MAD, where later ones have 112."], "adsorption_energy_eV": {"reaction": "CH3CCC(CH3)O(g) → CH3CCC(CH3)O*", "rev-vdW-DF2": -2.59, "r²SCAN+rVV10": -2.72, "optB88-vdW": -2.62, "RPBE": -1.1, "range": "1.62 eV, 72% of their mean size (0.13 eV without RPBE)", "signs": "agree"}, "formation_energy_eV": {"reaction": "5 CH4(g) + H2O(g) → CH3CCC(CH3)O* + 8 H2(g)", "rev-vdW-DF2": 4.87, "r²SCAN+rVV10": 5.58, "optB88-vdW": 4.72, "RPBE": 6.78, "range": "2.06 eV, 38% of their mean size (0.86 eV without RPBE)", "signs": "agree"}, "desorption": {"about": "Whole, by detailed balance with an ideal gas, assuming that every collision sticks with no barrier, on 15 sites a nm². It may react sooner. The adsorbate's atoms vibrate harmonically on a rigid slab, with imaginary modes and those under 50 cm⁻¹ raised to that, which understates the entropy of what is loosely bound.", "°C": [200, 300, 400], "rev-vdW-DF2_zero_point_change_on_adsorbing_eV": 0.06, "free_energy_of_adsorption_at_10_Pa_eV": {"rev-vdW-DF2": [-0.99, -0.66, -0.34], "r²SCAN+rVV10": [-1.12, -0.79, -0.46], "optB88-vdW": [-1.01, -0.68, -0.36], "RPBE": [0.5, 0.83, 1.15]}, "log10_rate_constant_per_s": {"rev-vdW-DF2": [-6.6, -1.9, 1.4], "r²SCAN+rVV10": [-7.9, -3.0, 0.4], "optB88-vdW": [-6.8, -2.1, 1.2], "RPBE": [9.3, 11.2, 12.5], "range": [17.2, 14.2, 12.1], "range_without_RPBE": [1.3, 1.1, 1.0]}}, "in_rev-vdW-DF2": {"bonded": "C to 1 Ru and 1 Si; C to 2 Ru; O to 1 Si", "bonds_to_the_slab_Å": {"C5–Si(s)": [1.88], "C5–Ru(s)": [2.34], "C6–Ru(s)": [2.13, 2.15], "O12–Si(s)": [1.79]}, "own_bonds_Å": {"C1–C5": 1.51, "C5–C6": 1.4, "C6–C7": 1.41, "C7–C8": 1.49, "C7–O12": 1.32}, "bader_charge_e": -1.49, "bader_charges_e": {"C1": 0.03, "C5": -0.71, "C6": -0.32, "C7": 0.65, "C8": 0.04, "O12": -1.3}, "work_function_eV": {"clean": 5.14, "with_it": 4.25}, "d_band_centre_of_the_bonded_atoms_when_clean_eV": -1.33, "largest_move_of_a_slab_atom_Å": 0.66, "wavenumbers_cm-1": "67 122 136 159 185 192 211 263 286 327 386 472 541 591 677 799 954 986 988 1000 1080 1242 1293 1341 1347 1405 1414 1425 1426 1519 2909 2936 2967 2992 2995 3052", "poses_and_their_eV_above_it_on_the_structures_mesh": [["C to 1 Ru and 1 Si; C to 2 Ru; O to 1 Si", 0.0], ["C to 1 Ru and 1 Si (×2); O to 1 Ru", 0.01], ["C to 2 Ru; C to 1 Ru and 1 Si; O to 1 Ru", 0.12]], "structure_Å": "C1 0.00 0.00 2.85; H2 -0.19 1.06 2.60; H3 -0.80 -0.32 3.54; H4 0.97 -0.07 3.37; C5 -0.02 -0.87 1.62; C6 0.62 -2.11 1.56; C7 1.17 -3.00 2.50; C8 0.48 -3.45 3.74; H9 -0.55 -3.08 3.78; H10 1.03 -3.09 4.62; H11 0.48 -4.55 3.79; O12 2.39 -3.47 2.29; Si(s) -1.09 -0.62 0.09; Ru(s) 1.66 -1.09 0.00; Ru(s) -0.04 -3.32 -0.09; Si(s) 2.82 -3.22 0.57"}, "run_times": ["a search for a fragment's poses with the learned potential PET-MAD (76 atoms): 734 s on 16 vCPUs (Intel Xeon).", "relaxations with a learned potential, and not DFT (76 atoms): 28 s on one shared H100.", "rev-vdW-DF2 relaxation of a slab, 6 runs (64 to 76 atoms): 22 to 580 s each on 16 vCPUs (AMD EPYC, Intel Xeon).", "rev-vdW-DF2 single point on a slab, with a search for lower electronic states, 4 runs (64 to 76 atoms): 13 to 477 s each on 16 vCPUs (AMD EPYC).", "r²SCAN+rVV10 single point on a slab, with a search for lower electronic states, 2 runs (64 to 76 atoms): 79 to 596 s each on 16 vCPUs (AMD EPYC, Intel Xeon).", "optB88-vdW single point on a slab, with a search for lower electronic states, 2 runs (64 to 76 atoms): 22 to 29 s each on 16 vCPUs (AMD EPYC).", "RPBE single point on a slab, with a search for lower electronic states, 2 runs (64 to 76 atoms): 19 to 24 s each on 16 vCPUs (AMD EPYC).", "rev-vdW-DF2 force constants of an adsorbate by finite differences in the DFT code, 2 runs (76 atoms): 381 to 441 s each on 16 vCPUs (AMD EPYC)."]}